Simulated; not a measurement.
{"formula": "Al4B6O15", "space_group": "R3", "property": "point defect", "of": {"defect": "Ni on Al's site", "site": ["Al", "3a", 0, 0, 0]}, "method": {"name": "HSE06 supercell at one k-point, with the atoms held where r²SCAN left them after a search in PBEsol, and corrected for its size", "program": "VASP 6.6.1, with our DFT code for the band gap and the permittivities, and pydefect 0.10.1 for the correction", "known_error": "Twelve levels of V to Ni in five semiconductors, none an oxide or halide, lay 0.2 eV too near the valence band on average and up to 0.75."}, "notes": ["VASP then ran HSE06 on five of the defect's structures and on the perfect cell, with the atoms held. Those are the states that were stable in r²SCAN or might become so, with any other spin that lay lowest in PBEsol but that neither of the two could hold, and the hybrid hasn't tested any other charge. The valence-band top is the perfect cell's highest level, moved by r²SCAN's step from its k-point to the true top, and the gap of 7.8 eV is HSE06's by our DFT code.", "Where Ni has a partly filled d or f shell, its levels are less sure, since its structures and spins come from semilocal functionals, and a hybrid too can misplace such a shell.", "Only the nearest neighbours are listed, so longer bonds may be left out.", "The remaining notes are on the crystal's structure and ground state.", "The gap in r²SCAN is typically 20 to 30% too narrow, by our tests."], "caution": "Some of these results are doubtful; see the notes after them.", "values": {"host_band_gap_eV": 7.76, "stable_charges": [1, 0, -1, -2], "transition_levels": [{"charges": "+1/0", "above_valence_band_eV": 0.76, "below_conduction_band_eV": 7.0}, {"charges": "0/-1", "above_valence_band_eV": 1.93, "below_conduction_band_eV": 5.84}, {"charges": "-1/-2", "above_valence_band_eV": 7.27, "below_conduction_band_eV": 0.49}]}, "structure": {"cell": {"a": 11.44, "c": 6.48}, "sites": [["Al", "3a", 0, 0, 0], ["Al", "9b", 0.0243, 0.7675, 0.0578], ["B", "9b", 0.185, 0.0422, 0.3136], ["B", "9b", 0.1968, 0.1356, 0.6579], ["O", "9b", 0.0578, 0.155, 0.1805], ["O", "9b", 0.0702, 0.6844, 0.2594], ["O", "9b", 0.1549, 0.1176, 0.8594], ["O", "9b", 0.1622, 0.0274, 0.5254], ["O", "9b", 0.1748, 0.7979, 0.8999]], "relaxed_in": "r²SCAN", "starting_structure": "a calculated one from the Materials Project"}, "ground_state": {"method": "r²SCAN", "program": "our DFT code", "energy_above_hull_meV_per_atom": 0, "magnetic_order": "none"}, "notes_on_the_results": {"notes": ["Charges from +1 to −3 were calculated, in a supercell of 100 atoms whose images lie 10.9 Å apart. There, at one mean-value k-point, away from Γ, VASP relaxed 24 defect structures with PBEsol, and then, with r²SCAN, the best at each charge that the defect held. A relaxation stops, often at its first step in the second functional, once it is predicted to gain under 4 meV more in the first or 8 meV in the second, and that gain is counted. One that runs out of steps may have up to 50 meV left. The size correction (after Kumagai and Oba) uses a static permittivity of 5.2 to 6.0 by axis. Of two sites it is on the one that is lowest at a charge of −1, by 0.09 eV in PBEsol. Its other charges were started only there, and on another site its levels may differ.", "As the Fermi level rises through the gap, the defect's charge goes from +1 to 0, then −1, then −2. (+1/0) lies 0.76 eV above the valence-band top and 7.00 eV below the conduction-band bottom. (0/−1) lies 1.93 eV above the valence-band top and 5.84 eV below the conduction-band bottom. (−1/−2) lies 7.27 eV above the valence-band top and 0.49 eV below the conduction-band bottom.", "Counting from the valence-band top, the study from r²SCAN's energies, in the same gap, has (+1/0) at 1.47 eV; (0/−1) at 2.49 eV; (−1/−2) at 7.26 eV.", "At a charge of −1, with two unpaired electrons and 87% of the atoms' spin on one Ni, it has 6 O at 1.97 to 2.10 Å, where Al had 6 O at 1.84 to 1.94 Å. At a charge of −2, with one unpaired electron and 92% of the atoms' spin on one Ni, it has 5 O at 1.99 to 2.15 Å, where Al had 6 O at 1.84 to 1.94 Å (of which 1 O is now 2.59 Å away), and one O atom has moved 0.7 Å away from the defect's site. At a charge of 0, with one unpaired electron and 79% of the atoms' spin on one Ni, it has 6 O at 1.86 to 2.09 Å, where Al had 6 O at 1.84 to 1.94 Å. At a charge of +1, it has 6 O at 1.85 to 1.91 Å, where Al had 6 O at 1.84 to 1.94 Å.", "In the study in r²SCAN, the last electron at a charge of −2 is bound hardly more deeply, if at all, than one that traps itself in the perfect crystal, which gains 1.02 eV with its self-interaction avoided. So it may belong or pass to the host, and that charge may not be stable. HSE06 often makes so wide a gap too narrow, by a few tenths of an eV or, in the widest, by over 2 eV, so levels may lie further from one edge or both than is given, and one just inside the true gap may be missed."]}, "run_times": {"this_property": ["Our DFT code, r²SCAN single point (25 atoms, 54 k-points): 15 s on 4 vCPUs (AMD EPYC).", "Our DFT code, HSE06 single point (25 atoms, 3×3×3 k-mesh): 25 s on 16 vCPUs (AMD EPYC).", "Our DFT code, r²SCAN single point with band energies (25 atoms, 80 k-points, bands at 4 k-points): 16 s on 4 vCPUs (AMD EPYC).", "Our DFT code, r²SCAN DFPT Γ-point phonons, permittivity and Born charges with their ground state (25 atoms, 54 k-points, further k-points of its own for the field's response): 46 s on 16 vCPUs (AMD EPYC).", "pydefect, finite-size charge corrections, 29 runs: 2 to 4 s each on 4 vCPUs, summing to 69 s.", "Its runs, timed or not, include those on the perfect crystal, and the semilocal search for the defect's structures."]}}